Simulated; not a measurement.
{"property": "binding of a point defect to a dislocation", "host": "AlSb", "host_structure": "zinc-blende", "dislocation": "90° Shockley partial", "burgers_vector": "1/6⟨112⟩, 2.52 Å long", "line": "⟨110⟩", "glide_plane": "{111}", "core": "Sb core", "form": "glide set, with the double-period reconstruction", "defect": "Zn in place of Al", "series": ["Substitutes for Al, and its vacancy, at the 90° Shockley partial (Sb core; double period) in AlSb, by defect", "Zn in place of Al at the dislocations of AlSb, by dislocation"], "definition": "The defect's energy in the perfect crystal less that at its best place found at the core, each over the same cell without it, so that a positive value means attraction. The defect is defined by the atoms added and removed, and may take any shape. The main value has the Fermi level 40% of the way up each method's own gap, which is about as near to the middle as the clean cores stay neutral in both r²SCAN and HSE06, and on each side the charge that HSE06 makes stable there, among those found. The cores' own bands keep their filling.", "cell": "A periodic cell of 576 atoms, 17.5 Å long along the line, has two straight dislocations of opposite sign, joined by a ribbon of intrinsic stacking fault. Each lies 21 Å from the nearest other, and the cell was strained to cancel its mean stress, except along the line. The two cores are chemically unlike, and can carry opposite charges, which shifts each one's electrostatic potential. One dislocation takes the defect.", "method": "Plane-wave PAW DFT in our DFT code, at 0 K, with no vibrations or spin–orbit coupling. Every run has a cutoff of 330 eV (the middle of its fade, and below the program's default for many elements), with our DFT code's larger frozen core for Sb, and Gaussian smearing of 0.01 eV. r²SCAN relaxed the structures, at its own lattice. The values in HSE06 and a dielectric-dependent r²SCAN hybrid (9.7% exact exchange, which is 1/ε∞ in r²SCAN) are single points on those. Each supercell's energy follows our DFT code's search for lower electronic states, magnetic ones included. The reference is a perfect supercell of 576 atoms with the same length along the line. Forces are under 0.02 eV/Å, at the k-point (¼, ¼, ¼). Charged cells have Kumagai and Oba's correction, with r²SCAN's static permittivity (a mean of 11.6), and the two cells are aligned by the potential at the atoms farthest from the cores. A charge counts only where our own test finds its carriers bound to the defect, and not spread through the cell or along a core. A carrier that only a hybrid's own relaxation would trap is missed.", "search": "At the core the learned potential PET-MAD made 65 relaxations, from unlike sites and from random leaps. At each charge of the main search another learned potential relaxed 45 starts. DFT relaxed 21 structures: the lowest of those and some sites picked for their strain or bonding, and at other charges its own lowest and some with a bond opened. The perfect crystal was searched likewise, with 5 in DFT.", "known_errors": "This kind of calculation missed its small check against measurements. In Si, r²SCAN binds neutral O 44% and neutral B 90% more strongly than measured, and neutral Au 53% more weakly, though measurements average over sites. A weaker check of sites, mostly against images of nitride alloys, passed with 9 of 10: in eight cases in GaN, AlN and diamond (four from one experiment) r²SCAN puts the solute on the observed side of the core, as its size alone would, and in GaN it picks the dislocation that gathers more Al, but not the one that gathers more Mg. Binding energies in other hosts, and the charge levels, are unchecked. In 15 repeats, a cell with 1.8 times the atoms changed r²SCAN's binding by 0.025 eV (3%) on average, and by up to 0.08 eV (20%) for a charged dopant in GaAs. In 5, a longer line changed it by 0.016 eV (1%) on average. In 29 random cases, two searches from different seeds, one twice as wide and neither with exchanges of atoms, gave main values within 0.05 eV in 25. For a vacancy and an interstitial in SiC they differed by 0.6 and 0.7 eV (19 and 66%). In 6 cases the energy at some charge differed by over 0.1 eV, so the other charges and the levels are less sure. On 67 bindings in 14 semiconductors, r²SCAN in VASP differed by 0.024 eV (2%) on average, and at most by 0.18 eV (43%), for Cu in InP. That leaves out five in which VASP ended in another spin state, and those in which it gave no value. In 58 tests of r²SCAN, PBEsol and RPBE on small cells, these settings gave forces within 0.5% of those at 600 eV with the default cores.", "doubts": ["A charged defect's binding here includes the electrostatic potential of a charged line, which depends on the distance to the other core, and in a real crystal on its screening."], "charge": {"at_the_core": -1, "in_the_perfect_crystal": -1}, "binding_energy_eV": {"r²SCAN": 0.53, "HSE06": 0.55, "dielectric-dependent r²SCAN hybrid": 0.55}, "agreement": "All find attraction. They span 0.02 eV, or 4% of their mean size.", "by_charge": {"+1": {"r²SCAN at the core": "leaves holes in a band", "r²SCAN in the perfect crystal": "leaves holes in a band"}, "0": {"r²SCAN at the core": "leaves holes in a band", "r²SCAN in the perfect crystal": "leaves holes in a band"}, "−1": {"r²SCAN at the core": "4 Sb at 2.64–2.70 Å, 0.0 μB", "r²SCAN in the perfect crystal": "4 Sb at 2.64 Å, 0.0 μB", "binding_eV": {"r²SCAN": 0.53, "HSE06": 0.55}}, "−2": {"r²SCAN at the core": "4 Sb at 2.63–2.71 Å, 1.0 μB, but not stable while the clean core is neutral, so the core itself may hold these carriers", "r²SCAN in the perfect crystal": "not calculated"}, "−3": {"r²SCAN at the core": "4 Sb at 2.59–2.62 Å, 0.0 μB, but not stable while the clean core is neutral, so the core itself may hold these carriers", "r²SCAN in the perfect crystal": "not calculated"}}, "charge_levels": {"about": "Transitions between the charges that count, in eV above the perfect crystal's valence edge, so with no shallow, hydrogen-like ones. HSE06 has only the charges that r²SCAN makes stable, or nearly so, in or near its gap, at the core or in the crystal. The core's are given only within the window in which the clean core stays neutral, as judged by the clean array's bands and by opening a bond to trap two carriers. Here it's narrowed by a deeper trap, which separate runs found by relaxing a guest's charged form without the guest.", "r²SCAN": {"crystal's_gap": 1.52, "in_the_perfect_crystal": "none found", "window": [0.31, 0.63], "at_the_core": "none found", "binding_eV_with_the_Fermi_level_at_the_window's_ends": [0.53, 0.53]}, "HSE06": {"crystal's_gap": 1.79, "in_the_perfect_crystal": "none found", "window": [0.31, 0.85], "at_the_core": "none found", "binding_eV_with_the_Fermi_level_at_the_window's_ends": [0.55, 0.55]}}, "by_place": {"about": "r²SCAN's binding at each unlike place that it relaxed, with the charge −1 there and in the perfect crystal.", "columns": ["x from the core's middle (Å)", "y", "the clean site's volume (% over the crystal's)", "nearest atoms", "binding (eV)"], "rows": [[-0.6, 0.4, 1.9, "4 Sb at 2.64–2.70 Å", 0.53], [1.1, 0.5, 2.0, "4 Sb at 2.63–2.69 Å", 0.52], [-4.0, 0.4, 4.5, "4 Sb at 2.61–2.73 Å", 0.45], [2.8, 3.8, 5.3, "4 Sb at 2.64–2.77 Å", 0.37], [-2.3, -7.0, -3.5, "4 Sb at 2.59–2.61 Å", 0.09], [-12.3, -10.3, 0.0, "4 Sb at 2.63–2.64 Å", 0.0, "between the dislocations"], [-3.4, -3.4, -3.4, "4 Sb at 2.58–2.62 Å", -0.18]]}, "structures_in_r²SCAN": {"about": "Of the main states. Atoms are given in Å from the guest, with z along the line, and at the core y normal to {111}. The crystal's nearest neighbours are 2.68 Å apart. A Löwdin charge depends on its basis, and suits only a comparison of the two places.", "clean_core": {"period_ang": 8.74, "in_8.74_ang_of_line": {"rings_of_3_4_5_or_7_atoms": {"5": 4, "7": 8}, "atoms_without_their_four_usual_neighbours": {"Sb bonded to 3 Al and 1 Sb": 4}}, "shortest_and_longest_bonds_ang": {"Al–Sb": [2.61, 2.79], "Sb–Sb": [2.9, 2.9]}, "least_and_greatest_bond_angle_deg": [95, 133]}, "at_the_core": {"ang_from_the_core's_middle": 0.7, "side": "level with its middle", "clean_site's_Voronoi_volume_percent_over_the_crystal's": 1.9, "clean_site's_neighbours": {"Sb": 4}, "electron's_potential_energy_at_the_clean_site_over_the_far_atoms'_eV": -0.53, "nearest_atoms": "4 Sb at 2.64–2.70 Å", "ang_off_its_site": 0.04, "host_atoms_that_moved_over_0.3_bonds": 0, "Lowdin_charge_e": 1.16, "moment_added_to_the_cell_muB": 0.0, "charge_correction_eV": 0.06, "atoms": ["Zn 0.00 0.00 0.00", "Sb 1.43 -1.12 -1.91", "Sb -2.40 -0.99 -0.56", "Sb 0.77 2.52 -0.37", "Sb 0.21 -1.13 2.44", "Al -0.46 3.45 1.79", "Al -3.67 -0.04 1.54", "Al 0.71 -3.74 1.93", "Sb 4.10 -1.15 -0.77", "Al -0.45 3.47 -2.57", "Sb -3.09 2.60 1.70", "Al -3.42 -0.04 -2.78", "Sb -2.43 -1.15 3.62", "Al 0.95 -3.72 -2.48", "Al -2.79 -3.63 -0.49", "Al 1.66 0.00 4.33", "Al 1.69 0.00 -4.37"]}, "in_the_perfect_crystal": {"nearest_atoms": "4 Sb at 2.64 Å", "ang_off_its_site": 0.0, "host_atoms_that_moved_over_0.3_bonds": 0, "Lowdin_charge_e": 1.17, "moment_added_to_the_cell_muB": 0.0, "charge_correction_eV": 0.06, "atoms": ["Zn 0.00 0.00 0.00", "Sb 1.24 -0.88 -2.15", "Sb 1.24 -0.88 2.15", "Sb 0.00 2.64 0.00", "Sb -2.49 -0.88 0.00", "Al 2.48 3.56 0.00", "Al 0.02 -0.02 4.34", "Al -3.77 -0.02 2.15", "Al -2.53 -3.53 0.00", "Al 3.75 -0.02 -2.19", "Al -1.24 3.56 2.15", "Al 3.75 -0.02 2.19", "Al -3.77 -0.02 -2.15", "Al -1.24 3.56 -2.15", "Al 0.02 -0.02 -4.35", "Al 1.27 -3.53 -2.19", "Al 1.27 -3.53 2.19"]}}, "run_times": ["r²SCAN relaxation of the host alone in the dipole's cell, with a search for lower electronic states, in our DFT code (576 atoms): 659 s on 32 vCPUs (AMD EPYC).", "a search of a defect's sites and shapes, with the learned potential PET-MAD, 2 runs (576 atoms): 123 to 143 s each on 16 vCPUs (AMD EPYC, Intel Xeon).", "r²SCAN relaxation of the defect in the dipole's cell, with a search for lower electronic states, in our DFT code, 21 runs (576 atoms): 36 to 122 s each on one H100.", "relaxations with a learned potential, and not DFT, 8 runs (576 atoms): 4 to 10 s each on one shared H100.", "r²SCAN relaxation of the host after the guest has left, in the dipole's cell, with a search for lower electronic states, in our DFT code, 2 runs (576 atoms): 55 to 57 s each on one H100.", "HSE06 single point of the defect in the dipole's cell, with a search for lower electronic states, in our DFT code, 4 runs (576 atoms): 64 to 501 s each on one H100.", "HSE06 single point of the host alone in the dipole's cell, with a search for lower electronic states, in our DFT code (576 atoms): 63 s on one H100.", "r²SCAN relaxation of carriers that the clean core traps, in the dipole's cell, with a search for lower electronic states, in our DFT code, 2 runs (576 atoms): 58 to 95 s each on one H100.", "HSE06 single point of carriers that the clean core traps, in the dipole's cell, with a search for lower electronic states, in our DFT code (576 atoms): 68 s on one H100.", "dielectric-dependent r²SCAN hybrid single point of the defect in the dipole's cell, with a search for lower electronic states, in our DFT code (576 atoms): 92 s on one H100.", "dielectric-dependent r²SCAN hybrid single point of the host alone in the dipole's cell, with a search for lower electronic states, in our DFT code (576 atoms): 90 s on one H100.", "r²SCAN relaxation of the host alone in the perfect supercell, with a search for lower electronic states, in our DFT code (576 atoms): 31 s on one H100.", "r²SCAN relaxation of the defect in the perfect supercell, with a search for lower electronic states, in our DFT code, 5 runs (576 atoms): 36 to 71 s each on one H100.", "HSE06 single point of the defect in the perfect supercell, with a search for lower electronic states, in our DFT code (576 atoms): 65 s on one H100.", "HSE06 single point of the host alone in the perfect supercell, with a search for lower electronic states, in our DFT code (576 atoms): 67 s on one H100.", "dielectric-dependent r²SCAN hybrid single point of the defect in the perfect supercell, with a search for lower electronic states, in our DFT code (576 atoms): 94 s on one H100.", "dielectric-dependent r²SCAN hybrid single point of the host alone in the perfect supercell, with a search for lower electronic states, in our DFT code (576 atoms): 93 s on one H100."]}